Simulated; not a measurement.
{"formula": "BaGe(AsO4)2", "space_group": "C2/m", "property": "refractive index and optical absorption", "method": {"name": "r²SCAN by independent particles, moved to HSE06's gap, without excitons, local fields, phonons or spin–orbit coupling", "program": "dft", "known_error": "In our tests on 54 crystals with direct gaps over 1.2 eV, it missed the refractive index measured below the gap by 3% on average, while Abbe numbers were about a quarter too high, and absorption near the edge was often only half the measured."}, "notes": ["The remaining notes are on the crystal's structure and ground state.", "The gap in r²SCAN is typically 20 to 30% too narrow, by our tests."], "values": {"refractive_index_at_long_wavelengths": 1.75, "electronic_permittivity": 3.05, "refractive_index_at_589_nm": 1.77, "refractive_index_at_589_nm_by_polarisation": {"along a": 1.75, "along b": 1.75, "perpendicular to the ab plane": 1.8}, "birefringence_at_long_wavelengths": 0.049, "birefringence_at_589_nm": 0.05, "abbe_number": 53, "onset_of_direct_absorption_at_1_per_μm_eV": 5.36, "onset_above_band_gap_eV": 0.28, "onset_of_direct_absorption_at_10_per_μm_eV": 6.46, "direct_absorption_at_589_nm_per_μm": 0, "efficiency_of_an_ideal_solar_cell_0.5_μm_thick_by_direct_absorption_percent": 0.0}, "structure": {"cell": {"a": 8.107, "b": 5.324, "c": 7.814, "beta": 94.98}, "sites": [["Ba", "2a", 0, 0, 0], ["Ge", "2c", 0, 0, 0.5], ["As", "4i", 0.3712, 0, 0.6936], ["O", "4i", 0.2284, 0, 0.5246], ["O", "4i", 0.3149, 0, 0.8929], ["O", "8j", 0.0047, 0.2426, 0.3223]], "relaxed_in": "r²SCAN", "starting_structure": "a calculated one from the Materials Project"}, "ground_state": {"method": "r²SCAN", "program": "dft", "energy_above_hull_meV_per_atom": 0, "magnetic_order": "none"}, "notes_on_the_results": {"notes": ["Every transition is moved up by 1.24 eV, which makes the least direct gap 5.17 eV, as in HSE06. The band gap in HSE06 is 5.09 eV, and without phonons nothing is absorbed between the two.", "The transition across r²SCAN's least direct gap, at Γ, is weak: its Kane energy 2|p|²/m is 0.76 eV, as a mean over polarisations. The first transition at that point whose mean Kane energy is 1 eV or more lies 0.55 eV higher.", "Some polarisation reaches 1 per μm at 5.19 eV, and at 6.19 eV all of them do, a spread of 1.00 eV. The first polarisation lies along b and the last nearly perpendicular to the ab plane, 90° apart.", "Up to 12 eV, the mean ε₂, smoothed, has peaks of 2.3 at 8.2 eV and 2.8 at 9.4 eV.", "The onsets share the error of HSE06's gap. In our tests on crystals other than halides to which it gave 4 to 6 eV, HSE06 missed 14 measured band gaps by 0.4 eV on average, nearly always too narrow, and 28 edges of absorption by as much, either way."]}, "run_times": {"this_property": ["HSE06 single point with band energies (12 atoms, 30 k-points, bands at 4 k-points): 20 s on 16 vCPUs (Intel Xeon).", "r²SCAN single point with independent-particle optics, 2 runs (12 atoms, 108 k-points): 16 s (1 k-point for the optics, 27 empty bands) and 3.0 min (42 empty bands) on 4 vCPUs (AMD EPYC).", "Together these used 18 vCPU-minutes."]}}